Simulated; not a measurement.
{"formula": "P2SeO7", "space_group": "Pa-3", "property": "Bader charges", "method": {"name": "r²SCAN, with Bader's analysis of the density", "program": "our DFT code", "known_error": "In our tests on over 100 crystals, our DFT code's and VASP's mean charges of an element differed by 0.01 e in the median, and by about 0.3 e at most, in perchlorates, where our DFT code's match a calculation with all the electrons."}, "notes": ["Sites are numbered by element in the order of the structure's list, and are given only where an element's atoms differ by 0.05 e or more.", "A Bader charge is not an oxidation state: in a salt it's usually smaller, and in an alloy it also counts how the atoms share the space.", "Our own script averages the atoms' charges, and gives any maximum of the density on a bond between two like atoms of a non-metal or metalloid to those atoms.", "The remaining notes are on the crystal's structure and ground state.", "The gap in r²SCAN is typically 20 to 30% too narrow, by our tests."], "values": {"mean_charges_e": {"P": 3.91, "Se": 2.27, "O": -1.44}, "charges_of_unlike_sites_e": {"O1": -1.62, "O2": -1.41}, "mean_basin_volumes_Å3": {"P": 2.9, "Se": 10.1, "O": 16.9}}, "structure": {"cell": {"a": 8.154}, "sites": [["P", "8c", 0.3876, 0.3876, 0.3876], ["Se", "4a", 0, 0, 0], ["O", "4b", 0.5, 0.5, 0.5], ["O", "24d", 0.0462, 0.7141, 0.3903]], "relaxed_in": "r²SCAN", "starting_structure": "a calculated one from the Open Quantum Materials Database"}, "ground_state": {"method": "r²SCAN", "program": "our DFT code", "energy_above_hull_meV_per_atom": 114, "magnetic_order": "none"}, "run_times": {"this_property": ["Our DFT code, r²SCAN single point with Bader charges (40 atoms, 5×5×5 k-mesh): 32 s on 16 vCPUs (AMD EPYC)."]}}